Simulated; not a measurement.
{"formula": "Pd2MnSb", "space_group": "Fm-3m", "property": "Raman spectrum", "method": {"name": "harmonic modes at Γ, from force constants by displacements in r²SCAN", "program": "The DFT code, with our own scripts for the modes and their symmetries", "known_error": "In our tests on 8 metals, half of 23 measured Raman lines were met within 2.1%, but three were 13 to 15% off."}, "notes": ["The lines' areas aren't calculated.", "Scattering by magnons is left out.", "The k-points can move a metal's low modes far: in our tests a denser mesh raised one by half in one metal, and made a large imaginary one real in another.", "The values leave out spin–orbit coupling.", "The remaining notes are on the crystal's structure and ground state.", "r²SCAN can give a metal moments that are too large, or that the real one lacks, and can choose the wrong order."], "caution": "Some of these results are doubtful; see the notes after them.", "structure": {"cell": {"a": 6.439}, "sites": [["Pd", "8c", 0.25, 0.25, 0.25], ["Mn", "4a", 0, 0, 0], ["Sb", "4b", 0.5, 0.5, 0.5]], "relaxed_in": "r²SCAN", "starting_structure": "a measured one from the Crystallography Open Database"}, "values": {"lines_allowed_by_symmetry": 1, "strongest_line_cm-1": 89, "strongest_line_percent_of_area": null, "strongest_line_efficiency_1e-9_per_cm_per_sr": null, "total_efficiency_1e-9_per_cm_per_sr": null, "lines": [{"frequency_cm-1": 89, "symmetry": "T2g", "kinetic_energy_and_motion": "Pd 100%"}], "optical_modes_by_where_symmetry_allows_them": {"Raman": "T2g", "infrared": "2T1u"}}, "ground_state": {"method": "r²SCAN", "program": "dft", "energy_above_hull_meV_per_atom": 40, "magnetic_order": "ferromagnetic"}, "notes_on_the_results": {"notes": ["In r²SCAN the crystal has no gap, so any laser would be in resonance.", "Its harmonic spectrum, by frozen waves, has a mode of 14i cm⁻¹ at X, so the crystal may distort at 0 K, and all of this is for the undistorted structure. r²SCAN can invent an imaginary mode in a magnetic metal: in our test it gave a stable ferromagnet (hcp Co) a large one, in two programs."]}, "run_times": {"this_property": ["r²SCAN finite-difference Γ-point phonons with their ground state (4 atoms, 15×15×15 k-mesh, spin-polarised): 2.5 min on 16 vCPUs (Intel Xeon)."]}}